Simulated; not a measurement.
{"formula": "WMnIr2", "space_group": "I4/mmm", "property": "plasma frequency and Fermi velocity", "method": {"name": "r²SCAN", "program": "The DFT code and BoltzTraP2 26.3.1", "known_error": "In our tests on 28 metals, its plasma frequencies missed the measured ones by 13% in the median and were mostly too high, most of all in the magnets Fe and FeSn, at 1.7 and 2.6 times the measured."}, "notes": ["BoltzTraP2 interpolated the bands from 440 irreducible k-points. The sums over the Fermi surface are at 300 K, without spin–orbit coupling. The plasma frequency is Drude's, unscreened. All electrons are taken to have one mean free path λ, which isn't calculated. Correlations that make electrons heavier are left out.", "These are the figures of the magnetic order that is given, and can change much with that order.", "The remaining notes are on the crystal's structure and ground state.", "r²SCAN can give a metal moments that are too large, or that the real one lacks, and can choose the wrong order."], "structure": {"cell": {"a": 3.904, "c": 7.493}, "sites": [["W", "2a", 0, 0, 0], ["Mn", "2b", 0, 0, 0.5], ["Ir", "4d", 0, 0.5, 0.25]], "relaxed_in": "r²SCAN", "starting_structure": "a calculated one from the Alexandria database"}, "values": {"plasma_frequency_eV": 4.56, "rms_fermi_velocity_1e5_m_per_s": 4.21, "resistivity_times_mean_free_path_1e-16_ohm_m2": 10.8, "lowest_plasma_frequency_eV": 3.99, "highest_plasma_frequency_eV": 4.82, "resistivity_times_mean_free_path_along_best_axis_1e-16_ohm_m2": 9.82, "resistivity_times_mean_free_path_along_worst_axis_1e-16_ohm_m2": 13.5}, "ground_state": {"method": "r²SCAN", "program": "dft", "energy_above_hull_meV_per_atom": 56, "magnetic_order": "antiferromagnetic"}, "notes_on_the_results": {"notes": ["The plasma frequency is 4.82 eV in the ab plane and 3.99 along c, with a root mean square of 4.56. On their own k-mesh, these sums have 0.64 states per eV and atom at the Fermi level.", "The resistivity times λ is 9.82 × 10⁻¹⁶ Ω m² in the ab plane and 13.5 along c, with a harmonic mean of 10.8."]}, "run_times": {"this_property": ["r²SCAN single point with band energies, 5 runs (8 atoms, 1,728 k-points, spin-polarised): from 23 s (bands at 75 k-points) to 61 s (bands at 440 k-points) on 16 vCPUs (Intel Xeon), summing to 3.4 min.", "BoltzTraP2, band interpolation and Boltzmann transport, 3 runs (8 atoms): from 10 s (18 bands, 75 irreducible k-points) to 20 s (22 bands, 175 irreducible k-points) on 4 vCPUs (AMD EPYC), summing to 45 s.", "Together these used 57 vCPU-minutes."]}}